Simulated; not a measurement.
{"formula": "NaLiB4O7", "space_group": "Fdd2", "property": "piezoelectric response", "method": {"name": "r²SCAN, from the Berry phases and stresses of strained cells, the Born charges and the vibrations at Γ, at 0 K", "program": "dft", "known_error": "In our tests of r²SCAN on three crystals like wurtzite, d₃₃ was 2 to 20% from the measured one, and a soft crystal's coefficients, or those whose electrons' and atoms' parts largely cancel, can be much further off."}, "notes": ["The coefficients are the independent ones of one domain, in Voigt's notation, with x along a and y in the plane of a and b. e is for a held strain, and d for a free crystal. Both change sign in the inverted crystal.", "The remaining notes are on the crystal's structure and ground state.", "The gap in r²SCAN is typically 20 to 30% too narrow, by our tests."], "values": {"largest_longitudinal_e_C_per_m2": 0.35, "largest_longitudinal_d_pC_per_N": 11.4, "largest_shear_d_pC_per_N": 15.8, "size_of_hydrostatic_d_pC_per_N": 2.8, "largest_longitudinal_g_mV_m_per_N": 186, "largest_thickness_coupling_k2_percent": 2.9, "largest_shear_thickness_coupling_k2_percent": 9.4, "largest_clamped_film_e31f_C_per_m2": 0.8, "largest_harvesting_figure_GPa": 11.8, "e_C_per_m2": {"e15": -0.15, "e24": 0.17, "e31": -0.13, "e32": 0.52, "e33": -0.35}, "d_pC_per_N": {"d15": -3.0, "d24": 2.5, "d31": 0.2, "d32": 8.4, "d33": -11.4}, "elastic_constants_GPa": {"C11": 139, "C12": 32.6, "C13": 37.2, "C22": 144, "C23": 61.5, "C33": 76.7, "C44": 66.6, "C55": 49.3, "C66": 62.1}}, "structure": {"cell": {"a": 13.223, "b": 14.228, "c": 10.164}, "sites": [["Na", "16b", 0.098, 0.2397, 0], ["Li", "16b", 0.0021, 0.3688, 0.753], ["B", "16b", 0.0349, 0.4235, 0.4691], ["B", "16b", 0.0445, 0.1204, 0.5681], ["B", "16b", 0.0873, 0.4741, 0.9506], ["B", "16b", 0.1226, 0.2939, 0.3366], ["O", "8a", 0, 0, 0.3668], ["O", "8a", 0, 0, 0.8852], ["O", "16b", 0.0394, 0.095, 0.0755], ["O", "16b", 0.0438, 0.3343, 0.3998], ["O", "16b", 0.0553, 0.3941, 0.0369], ["O", "16b", 0.0716, 0.2012, 0.6288], ["O", "16b", 0.1168, 0.0549, 0.5364], ["O", "16b", 0.1179, 0.2046, 0.2847]], "relaxed_in": "r²SCAN", "starting_structure": "a calculated one from the Materials Project"}, "ground_state": {"method": "r²SCAN", "program": "dft", "energy_above_hull_meV_per_atom": 0, "magnetic_order": "none"}, "notes_on_the_results": {"notes": ["The longitudinal e is largest in size along c, at −0.35 C/m². Of that, −0.07 comes from the electrons with the atoms held, and −0.28 from the atoms' shifts.", "A plate's most nearly longitudinal thickness vibration has a coupling k² of up to 2.9%, with the plate's normal along c. Along it, the static permittivity with the cell held is 6.0, and the stiffness against stretching is 77 GPa. A shear thickness vibration's k² is up to 9.4%, with the normal along (x, y, z) = (0.00, 0.54, 0.84). Its motion is along (x, y, z) = (0.00, −0.65, 0.76), with an e of 0.35 C/m² in size and a stiffness at zero field of 22.6 GPa. The static permittivity along that normal is 6.0.", "In a film that its substrate holds in the plane, the transverse coefficient e₃₁,f, which is the charge on its faces for a stretch in the plane, is up to 0.80 C/m² in size, with the film's normal along c. With that normal, e₃₁,f is +0.80 C/m² for a stretch along (x, y, z) = (0.00, 1.00, 0.00), against +0.04 for one across that. Of the +0.80, +0.06 comes from the electrons with the atoms held, and +0.74 from the atoms' shifts, which follow the vibration at 134 cm⁻¹ (70% Na and 22% O, by kinetic energy). The harvesting figure e₃₁,f²/ε is up to 11.8 GPa, with the normal along c, where the film's relative permittivity is 6.2.", "In size, the largest longitudinal d is 11.4 pC/N, along c. The largest voltage coefficient g of a plate with electrodes on its faces, which is d over the free crystal's permittivity, both along its normal, is 186 mV m/N, along c. The largest shear coefficient of any cut is 15.8 pC/N in size, with the field along (x, y, z) = (0.00, 0.56, 0.83), and the shear in a plane that contains the field. The hydrostatic coefficient, which is the polarisation that an equal pressure on all sides gives, is 2.8 pC/N in size. For a field along the polar axis, in whichever sense gives the larger result, the least of the three principal strain coefficients is −8.4 pC/N."]}, "run_times": {"this_property": ["r²SCAN DFPT Γ-point phonons, permittivity and Born charges with their ground state (52 atoms, 3×3×3 k-mesh, further k-points of its own for the field's response): 5.2 min on 16 vCPUs (Intel Xeon).", "r²SCAN single point with Berry-phase polarisation (52 atoms, 3×3×3 k-mesh): 33 s on 4 vCPUs (Intel Xeon).", "r²SCAN single point with Berry-phase polarisation, 6 runs (52 atoms, 3×3×3 k-mesh): 9 to 24 s each on 16 vCPUs, summing to 97 s.", "Together these used 1.8 vCPU-hours."]}}